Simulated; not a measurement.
{"formula": "C17H14ClNO2", "space_group": "P-1", "property": "spin–orbit splittings at the band edges", "method": {"name": "r²SCAN with spin–orbit coupling", "program": "dft", "known_error": "In our tests on 11 semiconductors with no atom heavier than tellurium, r²SCAN's split-off energies were typically 5% under the measured ones (in Carrier and Wei, arXiv:cond-mat/0403409), while its gaps are usually too narrow, and its spin splittings have had only one test against measurement (Sakano et al., arXiv:1205.3005)."}, "notes": ["The bands, and so the gap, were made self-consistent with spin–orbit coupling, with no atom moved.", "The crystal has an inversion, which with time reversal keeps every level twofold, so no band's spins are split.", "Coordinates of k are in the reciprocal axes of the conventional cell.", "The remaining notes are on the crystal's structure and ground state.", "In a crystal of molecules, the gap in r²SCAN+rVV10 was typically 35 to 45% narrower than by G₀W₀ in our tests."], "values": {"r²SCAN_gap_without_the_coupling_eV": 2.77, "r²SCAN_gap_with_the_coupling_eV": 2.77, "valence_top_at": "zone-boundary point k = (0.5, 0, 0)", "conduction_bottom_at": "zone-boundary point k = (0, 0, 0.5)", "valence_spin_splitting_meV": 0, "valence_spin_splitting_coefficient_α_eV_Å": 0, "conduction_spin_splitting_meV": 0, "conduction_spin_splitting_coefficient_α_eV_Å": 0}, "structure": {"cell": {"a": 5.795, "b": 6.916, "c": 17.184, "alpha": 93.9, "beta": 98.11, "gamma": 95.2}, "sites": [["C", "2i", 0.0095, 0.222, 0.2892], ["C", "2i", 0.0728, 0.7704, 0.7904], ["C", "2i", 0.0798, 0.3006, 0.1605], ["C", "2i", 0.076, 0.2842, 0.7215], ["C", "2i", 0.1007, 0.2471, 0.5744], ["C", "2i", 0.1511, 0.7327, 0.453], ["C", "2i", 0.1795, 0.2358, 0.6572], ["C", "2i", 0.2322, 0.2443, 0.7891], ["C", "2i", 0.2294, 0.257, 0.8707], ["C", "2i", 0.242, 0.2853, 0.3196], ["C", "2i", 0.31, 0.3708, 0.1896], ["C", "2i", 0.3429, 0.2651, 0.4034], ["C", "2i", 0.3891, 0.3629, 0.2693], ["C", "2i", 0.3885, 0.8916, 0.1936], ["C", "2i", 0.3959, 0.8789, 0.1128], ["C", "2i", 0.4167, 0.1953, 0.9188], ["C", "2i", 0.424, 0.1715, 0.7596], ["H", "2i", 0.09, 0.6565, 0.2794], ["H", "2i", 0.108, 0.8351, 0.6721], ["H", "2i", 0.0846, 0.3131, 0.8953], ["H", "2i", 0.1677, 0.6108, 0.4898], ["H", "2i", 0.2298, 0.8641, 0.4895], ["H", "2i", 0.2523, 0.8221, 0.8145], ["H", "2i", 0.2504, 0.7134, 0.4043], ["H", "2i", 0.2451, 0.9499, 0.2183], ["H", "2i", 0.2542, 0.9293, 0.0737], ["H", "2i", 0.4253, 0.4294, 0.1505], ["H", "2i", 0.4182, 0.2033, 0.9821], ["H", "2i", 0.4383, 0.1351, 0.4075], ["H", "2i", 0.4655, 0.3926, 0.4267], ["H", "2i", 0.4304, 0.5842, 0.7076], ["O", "2i", 0.1577, 0.2474, 0.4499], ["O", "2i", 0.3939, 0.1679, 0.6792], ["N", "2i", 0.2576, 0.237, 0.5281], ["Cl", "2i", 0.0192, 0.7016, 0.9399]], "relaxed_in": "r²SCAN+rVV10", "starting_structure": "a measured one from the Crystallography Open Database"}, "ground_state": {"method": "r²SCAN+rVV10", "program": "dft", "energy_above_hull_meV_per_atom": 291, "magnetic_order": "none"}, "notes_on_the_results": {"notes": ["Without the coupling, neither edge is a threefold level that lies clear of the other bands, so no split-off energy is given."]}, "run_times": {"this_property": ["r²SCAN single point, 2 runs (70 atoms): 8 s (16 k-points) and 36 s (70 k-points) on 16 vCPUs.", "r²SCAN single point with band energies, 2 runs (70 atoms, 16 k-points): 18 s (bands at 36 k-points) and 26 s (bands at 74 k-points) on 16 vCPUs (AMD EPYC).", "r²SCAN+SOC single point with band energies (70 atoms, 16 k-points, with a search for the band edges over many further k-points): 24 s on 16 vCPUs (AMD EPYC).", "Together these used 30 vCPU-minutes."]}}